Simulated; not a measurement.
{"formula": "Mg4Pt7Ge6", "space_group": "Im-3m", "property": "optical response and colour of a metal", "method": {"name": "r²SCAN", "program": "dft", "known_error": "In our tests on 21 metals, its reflectance near 633 nm missed the measured one by 4 percentage points in the median, but by 19 to 28 in copper, TiN and AuAl₂, and in an earlier test by 38 in VN."}, "notes": ["The spectrum is that of independent particles, without local fields or spin–orbit coupling. The free electrons' damping isn't calculated, but taken as 0.1 eV. The transitions between bands are smeared by 0.1 eV, and their lifetimes, which would smooth peaks and dips, are left out.", "A reflectance is a flat surface's at normal incidence, and the colour is that of its mirror reflection in daylight. They and ε are means over polarisations. The film is free-standing and has that mean ε, and the sunlight is AM1.5G. The sphere is far smaller than the wavelength, and a value for a range is a mean over photon energy.", "The lowest plasmon is taken as the first energy at which ε₁ rises through zero with an ε₂ under 2, or under 5 if that zero is sharp. The strongest peak of energy loss can lie far higher. Over 8 eV ε₁ often grazes zero, so the plasmon can be many eV wide, and another zero could have counted. Its energy hasn't been tested against measurement."], "values": {"unscreened_plasma_energy_of_free_electrons_eV": 2.97, "lowest_plasmon_eV": 18.38, "interband_onset_eV": null, "reflectance_percent": {"450 nm": 56, "550 nm": 55, "633 nm": 56, "650 nm": 56}, "permittivity_at_633_nm": {"ε1": 3.1, "ε2": 25}, "interband_ε2": {"0.5 eV": 48, "0.75 eV": 35, "1 eV": 33, "1.25 eV": 29, "1.5 eV": 27, "2 eV": 24, "3 eV": 15, "5 eV": 8.2}, "colour_CIELAB": {"L*": 79, "a*": 2, "b*": 0, "C*": 2}, "sunlight_absorbed_by_an_opaque_piece_percent": 44, "daylight_through_a_10_nm_film_percent": 20, "absorption_of_a_small_sphere_in_water_um2_per_um3": {"400 to 700 nm": 13, "700 to 1350 nm": 4.6}, "mean_interband_ε2_from_800_to_2500_nm": 33}, "structure": {"cell": {"a": 8.211}, "sites": [["Mg", "8c", 0.25, 0.25, 0.25], ["Pt", "2a", 0, 0, 0], ["Pt", "12d", 0.25, 0, 0.5], ["Ge", "12e", 0.3137, 0, 0]], "relaxed_in": "r²SCAN", "starting_structure": "a guess, made by putting other elements into another crystal's structure, and relaxing or resizing it with learned potentials"}, "ground_state": {"method": "r²SCAN", "program": "dft", "energy_above_hull_meV_per_atom": 0, "magnetic_order": "none"}, "notes_on_the_results": {"notes": ["The mean ε₁ first rises through zero at 0.64 eV, but with an ε₂ of 40 that is too damped to count as a plasmon. The lowest zero that is sharp, or has little loss, is the plasmon at 18.38 eV.", "The mean ε₂ of the transitions between bands is already over 1 at 0.3 eV, the lowest energy that is looked at, so no onset is given. A clear window, in which it stays under 1 just above the plasmon, is looked for only where the plasmon lies under 5 eV.", "The absorption of a small sphere of it in water has no strong, clear peak between 0.5 and 5 eV, but rises to 54 μm² per μm³ by 5 eV. The sphere's plasmon needs ε₁ near −3.5 and a small ε₂."]}, "run_times": {"this_property": ["r²SCAN single point with independent-particle optics (17 atoms, 6×6×6 k-mesh, 244 bands, k·p interpolation between the k-points): 1.9 min on 4 vCPUs (Intel Xeon)."]}}